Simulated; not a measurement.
{"formula": "Li4Sc3NpTe8", "space_group": "R-3m", "property": "Mössbauer parameters", "of": {"nucleus": "237Np"}, "method": {"name": "r²SCAN+rVV10", "program": "dft", "known_error": "In our tests its isomer shifts missed 6 measured ones by 6 mm/s on average, of a range of 92."}, "notes": ["The parameters are for atoms at rest. They are calculated with harder PAW data than usual. Velocities are for the γ ray of 59.54 keV. The coupling is eQVzz, for the ground level's tabulated quadrupole moment Q of +3886 mb (Stone, IAEA, INDC(NDS)-0833, 2021).", "The isomer shift is against NpAl₂, from the density at the nucleus by a straight line that is fitted to the measured shifts of 6 sites. So few sites, of which only one is in a metal, make the known error itself unsure. The one of Np(VI) was missed by 16 mm/s when it was left out of the fit. We haven't compared this nucleus's calculated couplings with measured ones.", "Spin–orbit coupling is left out, which can move the gradients at and beside Np and Te. In our tests it moved some heavy elements' by next to nothing, and Bi's in Bi₂Se₃ by over half.", "The gradients are those of the magnetic state, whose order, uneven filling of the orbitals or slight distortion can give a site a gradient or an asymmetry that the structure's symmetry forbids.", "The remaining notes are on the crystal's structure and ground state.", "A partly filled 5f shell has several states in r²SCAN, and a calculation can end in one that is up to 0.1 eV per atom above the lowest, with another gap and another ranking of the magnetic orders.", "The ground state's moments on neptunium are the spins alone, without the orbital moments that spin–orbit coupling brings. The real moments on neptunium, and their order, may be quite different, or they may vanish.", "The ground state's two gaps alone don't show whether spin–orbit coupling has inverted the bands.", "With spin–orbit coupling a gap in r²SCAN+rVV10 is usually too narrow, unless the bands are inverted, so it needn't be nearer the real one than the gap without.", "r²SCAN+rVV10 can choose the wrong magnetic order, or give one to a crystal that really has none."], "caution": "The crystal's structure or ground state is in some doubt; see the notes after the results.", "values": {"sites": {"Np": {"isomer_shift_mm_per_s": 20, "quadrupole_coupling_mm_per_s": null}}}, "structure": {"cell": {"a": 8.451, "c": 20.804}, "sites": [["Li", "3a", 0, 0, 0], ["Li", "9e", 0.5, 0, 0], ["Sc", "9d", 0.5, 0, 0.5], ["Np", "3b", 0, 0, 0.5], ["Te", "6c", 0, 0, 0.247], ["Te", "18h", 0.1588, 0.8412, 0.0834]], "relaxed_in": "r²SCAN+rVV10", "starting_structure": "a calculated one from the Alexandria database"}, "ground_state": {"method": "r²SCAN+rVV10", "program": "dft", "energy_above_hull_meV_per_atom": 26, "magnetic_order": "ferromagnetic", "kind_of_order_is_decided_in_this_method": false}, "notes_on_the_results": {"notes": ["At Np the calculation gives a quadrupole coupling eQVzz of +6.07 mm/s, from Vzz = +3.10 along c and η = 0, with Vzz in 10²¹ V/m².", "No quadrupole coupling is given as a value, since the f shell may be partly filled, and this calculation can't be relied on for which of its orbitals are filled.", "No hyperfine field is given, since at Np it usually comes mostly from the 5f electrons' orbital moment, which needs spin–orbit coupling.", "The remaining notes are on the crystal's structure and ground state.", "The magnetic order is undecided, since the states that were compared may fill their orbitals differently.", "In r²SCAN+rVV10, a gap as narrow as this crystal's is often half the real one, or less."]}, "run_times": {"this_property": ["r²SCAN+rVV10 single point with electric field gradients (16 atoms, 8×8×8 k-mesh, spin-polarised, 800 eV cutoff): 4.1 min on 16 vCPUs (Intel Xeon)."]}}